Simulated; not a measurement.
{"series": "Capture at the levels of Cu_La in hexagonal La₂O₃", "what_changes": "the charge", "about": "These values are gathered from the members' own records, and the series may have further members that aren't given here. A pair of members is compared in the methods that have both. The methods disagree on it if two put it in opposite orders, each by more than any stated margin, and it's otherwise too close to tell if one is within that margin. Signs are counted likewise. A percentage is null where the mean size is within the margin. Agreement between methods doesn't show that they're right.", "quantities": [{"quantity": "the level above the valence band, in eV", "methods_and_checks": ["DFT, in supercells of 120 to 224 sites, with the screened hybrid HSE06, r²SCAN with 1/ε∞ of exact exchange (DD-r²SCAN), the middle-range hybrid HISS and plain r²SCAN. Each has its own band edges and its own curves, along the line between the two charges' minima. A small v is a vacancy. HSE06's levels passed their lab check, missing 55 measured ones, mostly in Si, Ge and GaN, by 0.13 eV on average (10% of the gap), while HISS's and r²SCAN's failed it. HSE06's differences within a host missed by 0.14 eV, nearly their own mean size, its only three in oxides were about 0.4 eV too shallow, and no gate oxide or silicon nitride was checked."], "members": [{"member": "(+2/+1)", "note": "Its own record has further notes. In Cu_La(+2), Cu has left its site. In Cu_La(+1), Cu has left its site. It's outside the gap in r²SCAN. The search for starts, in HSE06 or r²SCAN, met a state well under its own lowest Cu_La(+2), at this charge or another, in which the host had rearranged further or another defect had formed. That state wasn't taken as a start. The search for starts, in HSE06 or r²SCAN, met a state well under its own lowest Cu_La(+1), at this charge or another, in which the host had rearranged further or another defect had formed. That state wasn't taken as a start.", "HSE06": 0.52, "DD-r²SCAN": 1.06, "HISS": 1.09, "r²SCAN": -0.06}, {"member": "(+1/0)", "note": "Its own record has further notes. In Cu_La(+1), Cu has left its site. In Cu_La(0), Cu has left its site. The search for starts, in HSE06 or r²SCAN, met a state well under its own lowest Cu_La(+1), at this charge or another, in which the host had rearranged further or another defect had formed. That state wasn't taken as a start.", "HSE06": 0.66, "DD-r²SCAN": 1.2, "HISS": 1.23, "r²SCAN": 0.05}, {"member": "(0/-1)", "note": "Its own record has further notes. In Cu_La(0), Cu has left its site. In Cu_La(-1), Cu has left its site.", "HSE06": 1.51, "DD-r²SCAN": 1.84, "HISS": 1.8, "r²SCAN": 1.26}, {"member": "(-1/-2)", "note": "Its own record has further notes. In Cu_La(-1), Cu has left its site. In Cu_La(-2), Cu has left its site.", "HSE06": 2.48, "DD-r²SCAN": 3.16, "HISS": 2.99, "r²SCAN": 1.84}], "agreement": {"margin": 0.03, "all methods": {"on_each_member's_sign": {"agree": 3}, "on_each_pair's_order": {"agree": 6, "disagree": 0}}, "DD-r²SCAN against HSE06": {"on_each_member's_sign": {"agree": 4, "disagree": 0}, "on_each_pair's_order": {"agree": 6, "disagree": 0}, "mean_difference": 0.523, "mean_absolute_difference_as_percent_of_the_mean_size": 40.4, "mean_absolute_difference_in_changes_between_members_as_percent_of_their_mean_size": 15.6}, "HISS against HSE06": {"on_each_member's_sign": {"agree": 4, "disagree": 0}, "on_each_pair's_order": {"agree": 6, "disagree": 0}, "mean_difference": 0.485, "mean_absolute_difference_as_percent_of_the_mean_size": 37.5, "mean_absolute_difference_in_changes_between_members_as_percent_of_their_mean_size": 13.4}, "r²SCAN against HSE06": {"on_each_member's_sign": {"agree": 3}, "on_each_pair's_order": {"agree": 6, "disagree": 0}, "mean_difference": -0.52, "mean_absolute_difference_as_percent_of_the_mean_size": 40.2, "mean_absolute_difference_in_changes_between_members_as_percent_of_their_mean_size": 17.8}}}, {"quantity": "the mean of the two charges' relaxation energies, in eV", "methods_and_checks": ["DFT, in supercells of 120 to 224 sites, with the screened hybrid HSE06, r²SCAN with 1/ε∞ of exact exchange (DD-r²SCAN), the middle-range hybrid HISS and plain r²SCAN. Each has its own band edges and its own curves, along the line between the two charges' minima. A small v is a vacancy. These missed their lab check: 20 in HSE06, mostly in GaN, were too large by 0.17 eV on average (53% of their mean), as an offset and not a factor, though changes within a host were good to 28%."], "members": [{"member": "(+2/+1)", "note": "Its own record has further notes. In Cu_La(+2), Cu has left its site. In Cu_La(+1), Cu has left its site. HSE06's, DD-r²SCAN's and r²SCAN's rest on an extended curve.", "HSE06": 1.03, "DD-r²SCAN": 1.11, "HISS": 1.17, "r²SCAN": 0.47}, {"member": "(+1/0)", "note": "Its own record has further notes. In Cu_La(+1), Cu has left its site. In Cu_La(0), Cu has left its site. HSE06's and r²SCAN's rest on an extended curve.", "HSE06": 1.05, "DD-r²SCAN": 1.12, "HISS": 1.19, "r²SCAN": 0.54}, {"member": "(0/-1)", "note": "Its own record has further notes. In Cu_La(0), Cu has left its site. In Cu_La(-1), Cu has left its site.", "HSE06": 1.25, "HISS": 1.39, "r²SCAN": 1.07}, {"member": "(-1/-2)", "note": "Its own record has further notes. In Cu_La(-1), Cu has left its site. In Cu_La(-2), Cu has left its site.", "HSE06": 1.86, "DD-r²SCAN": 1.93, "r²SCAN": 1.63}]}, {"quantity": "the classical barrier to capturing an electron, in eV, where the level is in the gap and the curves give one under 2.5", "methods_and_checks": ["DFT, in supercells of 120 to 224 sites, with the screened hybrid HSE06, r²SCAN with 1/ε∞ of exact exchange (DD-r²SCAN), the middle-range hybrid HISS and plain r²SCAN. Each has its own band edges and its own curves, along the line between the two charges' minima. A small v is a vacancy. These missed their lab check: half of 16 in HSE06 were 0.12 to 2.3 eV where the measured activation energy is under 0.09, so a high one doesn't show that the real capture is slow."], "members": [{"member": "(+2/+1)", "note": "Its own record has further notes. In Cu_La(+2), Cu has left its site. In Cu_La(+1), Cu has left its site. HSE06's is over 2.5."}, {"member": "(+1/0)", "note": "Its own record has further notes. In Cu_La(+1), Cu has left its site. In Cu_La(0), Cu has left its site. HSE06's is over 2.5."}, {"member": "(0/-1)", "note": "Its own record has further notes. In Cu_La(0), Cu has left its site. In Cu_La(-1), Cu has left its site."}, {"member": "(-1/-2)", "note": "Its own record has further notes. In Cu_La(-1), Cu has left its site. In Cu_La(-2), Cu has left its site.", "HISS": 0.09}]}, {"quantity": "the classical barrier to capturing a hole, in eV, where the level is in the gap and the curves give one under 2.5", "methods_and_checks": ["DFT, in supercells of 120 to 224 sites, with the screened hybrid HSE06, r²SCAN with 1/ε∞ of exact exchange (DD-r²SCAN), the middle-range hybrid HISS and plain r²SCAN. Each has its own band edges and its own curves, along the line between the two charges' minima. A small v is a vacancy. These missed their lab check: half of 16 in HSE06 were 0.12 to 2.3 eV where the measured activation energy is under 0.09, so a high one doesn't show that the real capture is slow."], "members": [{"member": "(+2/+1)", "note": "Its own record has further notes. In Cu_La(+2), Cu has left its site. In Cu_La(+1), Cu has left its site. HSE06's and DD-r²SCAN's rest on an extended curve.", "HSE06": 0.06, "DD-r²SCAN": 0.0, "HISS": 0.0}, {"member": "(+1/0)", "note": "Its own record has further notes. In Cu_La(+1), Cu has left its site. In Cu_La(0), Cu has left its site. HSE06's, DD-r²SCAN's, HISS's and r²SCAN's rest on an extended curve.", "HSE06": 0.03, "DD-r²SCAN": 0.01, "HISS": 0.0, "r²SCAN": 0.09}, {"member": "(0/-1)", "note": "Its own record has further notes. In Cu_La(0), Cu has left its site. In Cu_La(-1), Cu has left its site.", "HSE06": 0.02, "DD-r²SCAN": 0.07, "HISS": 0.04, "r²SCAN": 0.02}, {"member": "(-1/-2)", "note": "Its own record has further notes. In Cu_La(-1), Cu has left its site. In Cu_La(-2), Cu has left its site. r²SCAN's rests on an extended curve.", "r²SCAN": 0.08}]}]}